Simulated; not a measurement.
{"series": "Ions by the loss of Me from BMe(NH2)ₙ, in the gas", "what_changes": "the number of NH2 ligands, n", "about": "These values are gathered from the members' own records, and the series may have further members that aren't given here. A pair of members is compared in the methods that have both. The methods disagree on it if two put it in opposite orders, each by more than any stated margin, and it's otherwise too close to tell if one is within that margin. Signs are counted likewise. A percentage is null where the mean size is within the margin. Agreement between methods doesn't show that they're right.", "quantities": [{"quantity": "the threshold at 0 K of dissociative attachment, with the electron on what is lost, in eV", "methods_and_checks": ["A threshold is the least energy that an electron has to bring for the parts at rest, with no barrier or resonance calculated, and a negative one means that the step gives out energy. Single points in PySCF, in a triple-zeta basis with diffuse functions (quadruple zeta for CCSD(T)), on ωB97X-D3(BJ) structures, with a shared spin–orbit shift and, unless the value is vertical, zero-point energy. A member may never have been made. Each ion has the lowest form that any start reached. Other isomers weren't searched for, and may lie lower. Thresholds of attachment aren't checked against measurements."], "members": [{"member": "e⁻ + BMe → B + CH3⁻", "ωB97M-V": 4.0, "PBE0-D3(BJ)": 3.99, "r²SCAN-D4": 3.86, "B2GP-PLYP-D3(BJ)": 3.88, "CCSD(T)": 3.83}, {"member": "e⁻ + BMe(NH2) → B(NH2) + CH3⁻", "ωB97M-V": 2.79, "PBE0-D3(BJ)": 3.27, "r²SCAN-D4": 3.27, "B2GP-PLYP-D3(BJ)": 3.02, "CCSD(T)": 2.76}, {"member": "e⁻ + BMe(NH2)2 → B(NH2)2 + CH3⁻", "ωB97M-V": 4.5, "PBE0-D3(BJ)": 4.41, "r²SCAN-D4": 4.23, "B2GP-PLYP-D3(BJ)": 4.43, "CCSD(T)": 4.4}], "agreement": {"margin": 0.05, "all methods": {"on_each_member's_sign": {"agree": 3, "disagree": 0}, "on_each_pair's_order": {"agree": 3, "disagree": 0}}, "PBE0-D3(BJ) against ωB97M-V": {"on_each_member's_sign": {"agree": 3, "disagree": 0}, "on_each_pair's_order": {"agree": 3, "disagree": 0}, "mean_difference": 0.127, "mean_absolute_difference_as_percent_of_the_mean_size": 5.1, "mean_absolute_difference_in_changes_between_members_as_percent_of_their_mean_size": 33.3}, "r²SCAN-D4 against ωB97M-V": {"on_each_member's_sign": {"agree": 3, "disagree": 0}, "on_each_pair's_order": {"agree": 3, "disagree": 0}, "mean_difference": 0.0233, "mean_absolute_difference_as_percent_of_the_mean_size": 7.9, "mean_absolute_difference_in_changes_between_members_as_percent_of_their_mean_size": 43.9}, "B2GP-PLYP-D3(BJ) against ωB97M-V": {"on_each_member's_sign": {"agree": 3, "disagree": 0}, "on_each_pair's_order": {"agree": 3, "disagree": 0}, "mean_difference": 0.0133, "mean_absolute_difference_as_percent_of_the_mean_size": 3.7, "mean_absolute_difference_in_changes_between_members_as_percent_of_their_mean_size": 20.5}, "CCSD(T) against ωB97M-V": {"on_each_member's_sign": {"agree": 3, "disagree": 0}, "on_each_pair's_order": {"agree": 3, "disagree": 0}, "mean_difference": -0.1, "mean_absolute_difference_as_percent_of_the_mean_size": 2.7, "mean_absolute_difference_in_changes_between_members_as_percent_of_their_mean_size": 8.2}}}, {"quantity": "the threshold at 0 K of dissociative ionisation, in eV", "methods_and_checks": ["A threshold is the least energy that an electron has to bring for the parts at rest, with no barrier or resonance calculated, and a negative one means that the step gives out energy. Single points in PySCF, in a triple-zeta basis with diffuse functions (quadruple zeta for CCSD(T)), on ωB97X-D3(BJ) structures, with a shared spin–orbit shift and, unless the value is vertical, zero-point energy. A member may never have been made. Each ion has the lowest form that any start reached. Other isomers weren't searched for, and may lie lower. The check that follows covers only the members that are marked as within it. On 16 measured thresholds of dissociative ionisation (of halomethanes, three hydrides and three carbonyls), ωB97M-V is off by a mean of 0.25 eV (2.1%), which passes the limit of 3% that was set beforehand, as do its trends."], "members": [{"member": "e⁻ + BMe → B⁺ + CH3 + 2 e⁻", "ωB97M-V": 12.3, "PBE0-D3(BJ)": 12.56, "r²SCAN-D4": 12.49, "B2GP-PLYP-D3(BJ)": 12.3, "CCSD(T)": 12.12}, {"member": "e⁻ + BMe(NH2) → B(NH2)⁺ + CH3 + 2 e⁻", "ωB97M-V": 11.88, "PBE0-D3(BJ)": 11.97, "r²SCAN-D4": 11.77, "B2GP-PLYP-D3(BJ)": 11.81, "CCSD(T)": 11.89}, {"member": "e⁻ + BMe(NH2)2 → B(NH2)2⁺ + CH3 + 2 e⁻", "ωB97M-V": 10.2, "PBE0-D3(BJ)": 10.22, "r²SCAN-D4": 10.06, "B2GP-PLYP-D3(BJ)": 10.16, "CCSD(T)": 10.28}], "agreement": {"margin": 0.05, "all methods": {"on_each_member's_sign": {"agree": 3, "disagree": 0}, "on_each_pair's_order": {"agree": 3, "disagree": 0}}, "PBE0-D3(BJ) against ωB97M-V": {"on_each_member's_sign": {"agree": 3, "disagree": 0}, "on_each_pair's_order": {"agree": 3, "disagree": 0}, "mean_difference": 0.123, "mean_absolute_difference_as_percent_of_the_mean_size": 1.1, "mean_absolute_difference_in_changes_between_members_as_percent_of_their_mean_size": 11.4}, "r²SCAN-D4 against ωB97M-V": {"on_each_member's_sign": {"agree": 3, "disagree": 0}, "on_each_pair's_order": {"agree": 3, "disagree": 0}, "mean_difference": -0.02, "mean_absolute_difference_as_percent_of_the_mean_size": 1.3, "mean_absolute_difference_in_changes_between_members_as_percent_of_their_mean_size": 15.7}, "B2GP-PLYP-D3(BJ) against ωB97M-V": {"on_each_member's_sign": {"agree": 3, "disagree": 0}, "on_each_pair's_order": {"agree": 3, "disagree": 0}, "mean_difference": -0.0367, "mean_absolute_difference_as_percent_of_the_mean_size": 0.3, "mean_absolute_difference_in_changes_between_members_as_percent_of_their_mean_size": 3.3}, "CCSD(T) against ωB97M-V": {"on_each_member's_sign": {"agree": 3, "disagree": 0}, "on_each_pair's_order": {"agree": 3, "disagree": 0}, "mean_difference": -0.03, "mean_absolute_difference_as_percent_of_the_mean_size": 0.8, "mean_absolute_difference_in_changes_between_members_as_percent_of_their_mean_size": 12.4}}}, {"quantity": "the threshold at 0 K of dissociative attachment, with the electron on what remains, in eV", "methods_and_checks": ["A threshold is the least energy that an electron has to bring for the parts at rest, with no barrier or resonance calculated, and a negative one means that the step gives out energy. Single points in PySCF, in a triple-zeta basis with diffuse functions (quadruple zeta for CCSD(T)), on ωB97X-D3(BJ) structures, with a shared spin–orbit shift and, unless the value is vertical, zero-point energy. A member may never have been made. Each ion has the lowest form that any start reached. Other isomers weren't searched for, and may lie lower. Thresholds of attachment aren't checked against measurements."], "members": [{"member": "e⁻ + BMe → B⁻ + CH3", "ωB97M-V": 3.73, "PBE0-D3(BJ)": 3.45, "r²SCAN-D4": 3.15, "B2GP-PLYP-D3(BJ)": 3.61, "CCSD(T)": 3.63}, {"member": "e⁻ + BMe(NH2)2 → B(NH2)2⁻ + CH3", "ωB97M-V": 4.49, "PBE0-D3(BJ)": 4.44, "r²SCAN-D4": 4.24, "B2GP-PLYP-D3(BJ)": 4.41, "CCSD(T)": 4.3}], "agreement": {"margin": 0.05, "all methods": {"on_each_member's_sign": {"agree": 2, "disagree": 0}, "on_each_pair's_order": {"agree": 1, "disagree": 0}}, "PBE0-D3(BJ) against ωB97M-V": {"on_each_member's_sign": {"agree": 2, "disagree": 0}, "on_each_pair's_order": {"agree": 1, "disagree": 0}, "mean_difference": -0.165, "mean_absolute_difference_as_percent_of_the_mean_size": 4.0, "mean_absolute_difference_in_changes_between_members_as_percent_of_their_mean_size": 30.3}, "r²SCAN-D4 against ωB97M-V": {"on_each_member's_sign": {"agree": 2, "disagree": 0}, "on_each_pair's_order": {"agree": 1, "disagree": 0}, "mean_difference": -0.415, "mean_absolute_difference_as_percent_of_the_mean_size": 10.1, "mean_absolute_difference_in_changes_between_members_as_percent_of_their_mean_size": 43.4}, "B2GP-PLYP-D3(BJ) against ωB97M-V": {"on_each_member's_sign": {"agree": 2, "disagree": 0}, "on_each_pair's_order": {"agree": 1, "disagree": 0}, "mean_difference": -0.1, "mean_absolute_difference_as_percent_of_the_mean_size": 2.4, "mean_absolute_difference_in_changes_between_members_as_percent_of_their_mean_size": 5.3}, "CCSD(T) against ωB97M-V": {"on_each_member's_sign": {"agree": 2, "disagree": 0}, "on_each_pair's_order": {"agree": 1, "disagree": 0}, "mean_difference": -0.145, "mean_absolute_difference_as_percent_of_the_mean_size": 3.5, "mean_absolute_difference_in_changes_between_members_as_percent_of_their_mean_size": 11.8}}}]}